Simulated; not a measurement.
{"formula": "Zn2TeSe", "space_group": "R3m", "property": "point defect", "of": {"defect": "interstitial Te"}, "method": {"name": "r²SCAN+rVV10 supercell at one k-point, searched from several starting structures in PBEsol, corrected for its size, and set against HSE06's band edges", "program": "VASP 6.6.1, with our DFT code for the band edges and the permittivity, and pydefect 0.10.1 for the correction", "known_error": "This sort of defect wasn't checked systematically, but donors' levels deeper than 0.1 eV were 0.4 eV from measured ones on average, and anion vacancies' 0.6 eV; formation energies were 0.5 eV off for Schottky and Frenkel pairs, nearly all in halides, and a like calculation of neutral oxygen vacancies was 0.8 eV off."}, "notes": ["Charges from +2 to −2 were calculated, in a supercell of 48 atoms whose images lie 11.0 Å apart. There, at one mean-value k-point, away from Γ, VASP relaxed 22 defect structures with PBEsol, and then, with r²SCAN+rVV10, the best at each charge that the defect held. A relaxation stops, often at its first step in the second functional, once it is predicted to gain under 4 meV more in the first or 8 meV in the second, and that gain is counted. One that runs out of steps may have up to 50 meV left. The size correction (after Kumagai and Oba) uses a static permittivity of 10.0 to 10.2 by axis.", "The remaining notes are on the crystal's structure and ground state.", "Without spin–orbit coupling, a narrow gap in r²SCAN+rVV10 of a compound of Sb, Te, Hg or Tl can be too wide as well as too narrow.", "With spin–orbit coupling a gap in r²SCAN+rVV10 is usually too narrow, so it needn't be nearer the real one than the gap without."], "caution": "Some of these results are doubtful; see the notes after them.", "values": {"host_band_gap_eV": 1.55, "stable_charges": [1, 0], "transition_levels": [{"charges": "+1/0", "above_valence_band_eV": 0.08, "below_conduction_band_eV": 1.47}], "formation_energy_with_fermi_level_at_valence_band_top_eV": {"+2": 2.76, "+1": 2.44, "0": 2.52, "-1": 4.68, "-2": 6.5}, "formation_energy_with_fermi_level_in_mid_gap_eV": 2.52, "growth_for_these_energies": {"favours_the_defect": "most", "chemical_potentials_from_elements_at_0_K_eV": {"Te": 0.0}, "in_equilibrium_with": ["the phases into which the crystal would decompose, in its place", "elemental Te"]}, "opposite_growth": {"chemical_potentials_from_elements_at_0_K_eV": {"Te": -1.07}, "in_equilibrium_with": ["the phases into which the crystal would decompose, in its place", "elemental Zn", "solid ZnTe from the Materials Project"], "adds_to_formation_energy_eV": 1.07}, "unpaired_electrons": {"+1": 1, "0": 0}}, "structure": {"cell": {"a": 4.151, "c": 20.311}, "sites": [["Zn", "3a", 0, 0, 0], ["Zn", "3a", 0, 0, 0.4894], ["Te", "3a", 0, 0, 0.6189], ["Se", "3a", 0, 0, 0.1201]], "relaxed_in": "r²SCAN+rVV10", "starting_structure": "a calculated one from the Materials Project"}, "ground_state": {"method": "r²SCAN+rVV10", "program": "our DFT code", "energy_above_hull_meV_per_atom": 31, "magnetic_order": "none"}, "notes_on_the_results": {"notes": ["Aligned by the mean electrostatic potential, HSE06's valence-band top lies 0.26 eV below r²SCAN+rVV10's, and its conduction-band bottom 0.26 eV above r²SCAN+rVV10's, whose gap is 1.02 eV with the supercell's settings. These values leave out spin–orbit coupling, which narrows the ground state's gap by 0.26 eV. Unless it is said below, a deep level stays put while those edges move, so its depth changes by that edge's shift.", "At a charge of 0, it has 1 Se at 2.50 Å and 3 Zn at 2.57 to 2.68 Å, and one Se atom has moved 1.6 Å away from it. At a charge of +1, with one unpaired electron and 67% of the atoms' spin on one Se and two Te, it has 1 Se at 2.51 Å and 3 Zn at 2.59 to 2.78 Å, and one Se atom has moved 1.7 Å away from it.", "These energies put the crystal 31 meV per atom above its competing phases of other formulas, so it is taken as level with them, which narrows the chemical potentials' range or fixes them.", "At a charge of +2, where it isn't stable, the last carriers may be the band's own, which only so small a cell holds near the defect. The level (+1/0) lies inside r²SCAN's own valence band, and would leave the gap if it moved with that edge to HSE06's. The level (+1/0) lies so near the valence-band top that the charge +1 may not be stable. Each charge's spin was chosen at a k-point that splits degenerate levels, and in PBEsol unless another came close there, so a higher one may be the true one. Only its likeliest places were calculated, so a lower one may have been missed. Only the nearest neighbours are listed, so longer bonds may be left out.", "The remaining notes are on the crystal's structure and ground state.", "Another structure of this formula, one from Alexandria in space group I-42d, lies 17 meV per atom below the crystal."]}, "run_times": {"this_property": ["Our DFT code, r²SCAN single point, 2 runs (4 atoms): 4 s (108 k-points) and 7 s (392 k-points) on 4 vCPUs.", "Our DFT code, r²SCAN single point with band energies, 3 runs (4 atoms): from 5 s (108 k-points, bands at 68 k-points) to 9 s (108 k-points, bands at 3 k-points) on 4 vCPUs, summing to 19 s.", "Our DFT code, HSE06 single point (4 atoms, 196 k-points): 26 s on 16 vCPUs (Intel Xeon).", "Our DFT code, r²SCAN DFPT Γ-point phonons, permittivity and Born charges with their ground state (4 atoms, 256 k-points, 864-point k-mesh for the density and further k-points of its own for the field's response): 2.5 min on 4 vCPUs (Intel Xeon Platinum 8488C).", "pydefect, finite-size charge corrections, 18 runs: 2 to 3 s each on 4 vCPUs (AMD EPYC), summing to 44 s.", "Its runs, timed or not, include those on the perfect crystal, and any on an element, but not those behind its hull of competing phases."]}}